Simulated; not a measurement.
{"series": "Hf0.5Zr0.5O2 with 2n La on cation sites and n W on cation sites, in a cell of 32 formula units, stress-free", "what_changes": "the number n", "about": "These values are gathered from the members' own records, and the series may have further members that aren't given here. A pair of members is compared in the methods that have both. The methods disagree on it if two put it in opposite orders, each by more than any stated margin, and it's otherwise too close to tell if one is within that margin. Signs are counted likewise. A percentage is null where the mean size is within the margin. Agreement between methods doesn't show that they're right.", "quantities": [{"quantity": "the monoclinic (P2₁/c) phase's energy over the polar phase's, in meV per formula unit", "methods_and_checks": ["DFT, from structures that the learned potential PET-MAD proposed. Each semilocal functional has its own relaxations, and any other method is a single point on those of r²SCAN+rVV10. The nearest checks against measurements follow, for r²SCAN+rVV10. The tetragonal phase's energy over the monoclinic's at 0 K, against the heats of that change in hot HfO2 and ZrO2: 28% too high on 2 values (mark 30%); the change is 98% off. This missed our marks. Whether the dopants with which one lab found a high remanent polarisation (Y, La, Sr, Ba, Nd, Sm and Er) favour polar over monoclinic HfO2, at 6.25%, more than those with a low one (Al, Ga, In, Mg, Co and Ni): 42 of 42 pairs go the right way. This met our marks. The order within either group wasn't tested. Which way HfO2's phases move with more Y, Sr, Ba, Mg or Ce, against experiment: 5 of 6 go the right way. This met our marks. The wrong one is Mg's."], "members": [{"member": "n = 0 (Hf16Zr16O64)", "r²SCAN+rVV10": -38.9, "r²SCAN": -55.7, "PBEsol": -56.4, "LDA": -44.2, "HSE06": -65.6}, {"member": "n = 1 (Zr15Hf14La2WO64)", "r²SCAN+rVV10": -17.4, "r²SCAN": -33.8, "PBEsol": -35.0, "LDA": -22.2, "HSE06": -43.0}, {"member": "n = 2 (Hf13Zr13La4W2O64)", "note": "Its own record lists a doubt. The cell that is listed as the monoclinic phase is strongly distorted, and lies 41% of the way to the tetragonal phase.", "r²SCAN": -45.1, "PBEsol": -34.6, "LDA": -17.1, "HSE06": -56.6}]}, {"quantity": "the tetragonal (P4₂/nmc) phase's energy over the polar phase's, in meV per formula unit", "methods_and_checks": ["DFT, from structures that the learned potential PET-MAD proposed. Each semilocal functional has its own relaxations, and any other method is a single point on those of r²SCAN+rVV10. The nearest checks against measurements follow, for r²SCAN+rVV10. The tetragonal phase's energy over the monoclinic's at 0 K, against the heats of that change in hot HfO2 and ZrO2: 28% too high on 2 values (mark 30%); the change is 98% off. This missed our marks. Whether the dopants with which one lab found a high remanent polarisation (Y, La, Sr, Ba, Nd, Sm and Er) favour polar over monoclinic HfO2, at 6.25%, more than those with a low one (Al, Ga, In, Mg, Co and Ni): 42 of 42 pairs go the right way. This met our marks. The order within either group wasn't tested. Which way HfO2's phases move with more Y, Sr, Ba, Mg or Ce, against experiment: 5 of 6 go the right way. This met our marks. The wrong one is Mg's."], "members": [{"member": "n = 0 (Hf16Zr16O64)", "r²SCAN+rVV10": 53.9, "r²SCAN": 56.4, "PBEsol": 50.5, "LDA": 39.2, "HSE06": 54.2}, {"member": "n = 1 (Zr15Hf14La2WO64)", "r²SCAN+rVV10": 16.0, "r²SCAN": 18.2, "PBEsol": 14.4, "LDA": 0.1, "HSE06": 16.3}, {"member": "n = 2 (Hf13Zr13La4W2O64)", "note": "Its own record lists a doubt. The cell that is listed as tetragonal is so only on average. It has distorted with the cell's own period, and only 27% of the Hf and Zr that could have eight bonds keep them. An undistorted tetragonal phase would lie higher.", "r²SCAN+rVV10": -36.0, "r²SCAN": -41.1, "PBEsol": -34.4, "LDA": -34.4, "HSE06": -43.4}], "agreement": {"margin": 2.0, "all methods": {"on_each_member's_sign": {"agree": 2, "disagree": 0, "too_close_to_tell": 1}, "on_each_pair's_order": {"agree": 3, "disagree": 0}}, "r²SCAN against r²SCAN+rVV10": {"on_each_member's_sign": {"agree": 3, "disagree": 0}, "on_each_pair's_order": {"agree": 3, "disagree": 0}, "mean_difference": -0.133, "mean_absolute_difference_as_percent_of_the_mean_size": 9.3, "mean_absolute_difference_in_changes_between_members_as_percent_of_their_mean_size": 8.5}, "PBEsol against r²SCAN+rVV10": {"on_each_member's_sign": {"agree": 3, "disagree": 0}, "on_each_pair's_order": {"agree": 3, "disagree": 0}, "mean_difference": -1.13, "mean_absolute_difference_as_percent_of_the_mean_size": 6.2, "mean_absolute_difference_in_changes_between_members_as_percent_of_their_mean_size": 5.6}, "LDA against r²SCAN+rVV10": {"on_each_member's_sign": {"agree": 2, "disagree": 0, "too_close_to_tell": 1}, "on_each_pair's_order": {"agree": 3, "disagree": 0}, "mean_difference": -9.67, "mean_absolute_difference_as_percent_of_the_mean_size": 30.4, "mean_absolute_difference_in_changes_between_members_as_percent_of_their_mean_size": 19.5}, "HSE06 against r²SCAN+rVV10": {"on_each_member's_sign": {"agree": 3, "disagree": 0}, "on_each_pair's_order": {"agree": 3, "disagree": 0}, "mean_difference": -2.27, "mean_absolute_difference_as_percent_of_the_mean_size": 7.6, "mean_absolute_difference_in_changes_between_members_as_percent_of_their_mean_size": 8.6}}}, {"quantity": "the polar phase's gap, in eV", "methods_and_checks": ["DFT, from structures that the learned potential PET-MAD proposed. Each semilocal functional has its own relaxations, and any other method is a single point on those of r²SCAN+rVV10. The gap counts a defect's level. The nearest checks against measurements follow. The HSE06 gap, against a film of Hf0.5Zr0.5O2: 6% too high on 1 value (mark 10%). This met our marks."], "members": [{"member": "n = 0 (Hf16Zr16O64)", "r²SCAN+rVV10": 4.58, "r²SCAN": 4.58, "PBEsol": 4.03, "LDA": 4.05, "HSE06": 5.72}, {"member": "n = 1 (Zr15Hf14La2WO64)", "r²SCAN+rVV10": 2.97, "r²SCAN": 3.02, "PBEsol": 2.61, "LDA": 2.56, "HSE06": 4.02}, {"member": "n = 2 (Hf13Zr13La4W2O64)", "r²SCAN+rVV10": 2.87, "r²SCAN": 2.9, "PBEsol": 2.5, "LDA": 2.44, "HSE06": 3.9}], "agreement": {"margin": 0.03, "all methods": {"on_each_member's_sign": {"agree": 3, "disagree": 0}, "on_each_pair's_order": {"agree": 3, "disagree": 0}}, "r²SCAN against r²SCAN+rVV10": {"on_each_member's_sign": {"agree": 3, "disagree": 0}, "on_each_pair's_order": {"agree": 3, "disagree": 0}, "mean_difference": 0.0267, "mean_absolute_difference_as_percent_of_the_mean_size": 0.8, "mean_absolute_difference_in_changes_between_members_as_percent_of_their_mean_size": 2.9}, "PBEsol against r²SCAN+rVV10": {"on_each_member's_sign": {"agree": 3, "disagree": 0}, "on_each_pair's_order": {"agree": 3, "disagree": 0}, "mean_difference": -0.427, "mean_absolute_difference_as_percent_of_the_mean_size": 12.3, "mean_absolute_difference_in_changes_between_members_as_percent_of_their_mean_size": 11.1}, "LDA against r²SCAN+rVV10": {"on_each_member's_sign": {"agree": 3, "disagree": 0}, "on_each_pair's_order": {"agree": 3, "disagree": 0}, "mean_difference": -0.457, "mean_absolute_difference_as_percent_of_the_mean_size": 13.1, "mean_absolute_difference_in_changes_between_members_as_percent_of_their_mean_size": 7.0}, "HSE06 against r²SCAN+rVV10": {"on_each_member's_sign": {"agree": 3, "disagree": 0}, "on_each_pair's_order": {"agree": 3, "disagree": 0}, "mean_difference": 1.07, "mean_absolute_difference_as_percent_of_the_mean_size": 30.9, "mean_absolute_difference_in_changes_between_members_as_percent_of_their_mean_size": 6.4}}}, {"quantity": "the barrier to uniform reversal by the tetragonal structure, in meV per formula unit", "methods_and_checks": ["DFT, from structures that the learned potential PET-MAD proposed. Each semilocal functional has its own relaxations, and any other method is a single point on those of r²SCAN+rVV10. A barrier is its top over the starting state, so it leaves out the larger climb from any lower structure on the way. Barriers have no measured values. The nearest checks against measurements follow, for r²SCAN+rVV10. The steepest slope of a uniform reversal's energy against its polarisation, on the route where it's least, against the coercive fields along c of (111) HfO2 films with Ce, Y or Zr: 7.7 times as large on 5 values (mark 50%). This missed our marks. Films switch by nuclei and moving walls."], "members": [{"member": "n = 0 (Hf16Zr16O64)", "r²SCAN+rVV10": 62.2, "r²SCAN": 61.1, "PBEsol": 59.2, "LDA": 56.9, "HSE06": 59.4}, {"member": "n = 1 (Zr15Hf14La2WO64)", "r²SCAN+rVV10": 36.1, "r²SCAN": 33.2, "PBEsol": 35.3, "LDA": 50.9, "HSE06": 31.9}, {"member": "n = 2 (Hf13Zr13La4W2O64)", "note": "Its own record lists a doubt. In r²SCAN, the reversed state of the route by the tetragonal structure relaxed to a structure nearer to the Pbcn phase.", "r²SCAN+rVV10": 11.2, "PBEsol": 11.8, "LDA": 15.5, "HSE06": 4.9}], "agreement": {"margin": 2.0, "all methods": {"on_each_member's_sign": {"agree": 3, "disagree": 0}, "on_each_pair's_order": {"agree": 3, "disagree": 0}}, "PBEsol against r²SCAN+rVV10": {"on_each_member's_sign": {"agree": 3, "disagree": 0}, "on_each_pair's_order": {"agree": 3, "disagree": 0}, "mean_difference": -1.07, "mean_absolute_difference_as_percent_of_the_mean_size": 4.0, "mean_absolute_difference_in_changes_between_members_as_percent_of_their_mean_size": 7.1}, "LDA against r²SCAN+rVV10": {"on_each_member's_sign": {"agree": 3, "disagree": 0}, "on_each_pair's_order": {"agree": 3, "disagree": 0}, "mean_difference": 4.6, "mean_absolute_difference_as_percent_of_the_mean_size": 22.3, "mean_absolute_difference_in_changes_between_members_as_percent_of_their_mean_size": 39.4}, "HSE06 against r²SCAN+rVV10": {"on_each_member's_sign": {"agree": 3, "disagree": 0}, "on_each_pair's_order": {"agree": 3, "disagree": 0}, "mean_difference": -4.43, "mean_absolute_difference_as_percent_of_the_mean_size": 12.1, "mean_absolute_difference_in_changes_between_members_as_percent_of_their_mean_size": 6.9}, "r²SCAN against r²SCAN+rVV10": {"on_each_member's_sign": {"agree": 2, "disagree": 0}, "on_each_pair's_order": {"agree": 1, "disagree": 0}, "mean_difference": -2.0, "mean_absolute_difference_as_percent_of_the_mean_size": 4.1, "mean_absolute_difference_in_changes_between_members_as_percent_of_their_mean_size": 6.9}}}, {"quantity": "the barrier to uniform reversal across the cation planes, in meV per formula unit", "methods_and_checks": ["DFT, from structures that the learned potential PET-MAD proposed. Each semilocal functional has its own relaxations, and any other method is a single point on those of r²SCAN+rVV10. A barrier is its top over the starting state, so it leaves out the larger climb from any lower structure on the way. Barriers have no measured values. The nearest checks against measurements follow, for r²SCAN+rVV10. The steepest slope of a uniform reversal's energy against its polarisation, on the route where it's least, against the coercive fields along c of (111) HfO2 films with Ce, Y or Zr: 7.7 times as large on 5 values (mark 50%). This missed our marks. Films switch by nuclei and moving walls."], "members": [{"member": "n = 0 (Hf16Zr16O64)", "r²SCAN+rVV10": 148.2, "r²SCAN": 161.8, "PBEsol": 152.4, "LDA": 148.3, "HSE06": 181.5}, {"member": "n = 1 (Zr15Hf14La2WO64)", "r²SCAN+rVV10": 139.1, "r²SCAN": 151.9, "PBEsol": 140.9, "LDA": 137.8, "HSE06": 170.2}, {"member": "n = 2 (Hf13Zr13La4W2O64)", "r²SCAN+rVV10": 152.7, "r²SCAN": 167.0, "PBEsol": 151.0, "LDA": 149.2, "HSE06": 182.6}], "agreement": {"margin": 2.0, "all methods": {"on_each_member's_sign": {"agree": 3, "disagree": 0}, "on_each_pair's_order": {"agree": 2, "disagree": 0, "too_close_to_tell": 1}}, "r²SCAN against r²SCAN+rVV10": {"on_each_member's_sign": {"agree": 3, "disagree": 0}, "on_each_pair's_order": {"agree": 3, "disagree": 0}, "mean_difference": 13.6, "mean_absolute_difference_as_percent_of_the_mean_size": 9.3, "mean_absolute_difference_in_changes_between_members_as_percent_of_their_mean_size": 11.0}, "PBEsol against r²SCAN+rVV10": {"on_each_member's_sign": {"agree": 3, "disagree": 0}, "on_each_pair's_order": {"agree": 2, "disagree": 0, "too_close_to_tell": 1}, "mean_difference": 1.43, "mean_absolute_difference_as_percent_of_the_mean_size": 1.8, "mean_absolute_difference_in_changes_between_members_as_percent_of_their_mean_size": 43.4}, "LDA against r²SCAN+rVV10": {"on_each_member's_sign": {"agree": 3, "disagree": 0}, "on_each_pair's_order": {"agree": 2, "disagree": 0, "too_close_to_tell": 1}, "mean_difference": -1.57, "mean_absolute_difference_as_percent_of_the_mean_size": 1.1, "mean_absolute_difference_in_changes_between_members_as_percent_of_their_mean_size": 26.5}, "HSE06 against r²SCAN+rVV10": {"on_each_member's_sign": {"agree": 3, "disagree": 0}, "on_each_pair's_order": {"agree": 2, "disagree": 0, "too_close_to_tell": 1}, "mean_difference": 31.4, "mean_absolute_difference_as_percent_of_the_mean_size": 21.4, "mean_absolute_difference_in_changes_between_members_as_percent_of_their_mean_size": 25.0}}}, {"quantity": "the barrier on the lowest free path found, in meV per formula unit", "methods_and_checks": ["DFT, from structures that the learned potential PET-MAD proposed. Each semilocal functional has its own relaxations, and any other method is a single point on those of r²SCAN+rVV10. A barrier is its top over the starting state, so it leaves out the larger climb from any lower structure on the way. On a free path the rows of atoms needn't reverse in step, so its barrier depends on the cell's size. The main method is r²SCAN+rVV10. The other methods have only the saddle that is highest in the main one. Barriers have no measured values. The nearest checks against measurements follow, for r²SCAN+rVV10. The steepest slope of a uniform reversal's energy against its polarisation, on the route where it's least, against the coercive fields along c of (111) HfO2 films with Ce, Y or Zr: 7.7 times as large on 5 values (mark 50%). This missed our marks. Films switch by nuclei and moving walls."], "members": [{"member": "n = 0 (Hf16Zr16O64)", "r²SCAN+rVV10": 56.8, "r²SCAN": 61.4, "PBEsol": 56.3, "LDA": 55.9}, {"member": "n = 1 (Zr15Hf14La2WO64)", "note": "Its own record lists a doubt. In r²SCAN no saddle was found near the free path's top, so it has no value there.", "r²SCAN+rVV10": 23.5, "PBEsol": 22.5, "LDA": 24.5, "HSE06": 16.8}, {"member": "n = 2 (Hf13Zr13La4W2O64)", "note": "Not every route had a reversed state to search towards. Its own record lists a doubt. In LDA no saddle was found near the free path's top, so it has no value there. In PET-MAD the free path passes through a structure 24 meV per formula unit below both polar states. The barrier that is given counts from the start, and the climb out of that structure is larger. On the free path HSE06 has only a point at the r²SCAN+rVV10 top, and is much lower there. Its own top may lie elsewhere on that path and be higher.", "r²SCAN+rVV10": 4.8, "r²SCAN": 2.1, "PBEsol": 5.2, "HSE06": 2.0}]}, {"quantity": "the polarisation that reverses by the tetragonal structure, in μC/cm²", "methods_and_checks": ["DFT, from structures that the learned potential PET-MAD proposed. Each semilocal functional has its own relaxations, and any other method is a single point on those of r²SCAN+rVV10. The nearest checks against measurements follow, for r²SCAN+rVV10. The polarisation by the tetragonal route, against spontaneous ones inferred from Y-doped HfO2 films: 12% off on 3 values (mark 20%). This met our marks. That polarisation, against √3 times the remanent one of (111) HfO2 films with Ce, Y or Zr: 2.1 times as large on 5 values (mark 20%); the changes are 46% off; 2 of 2 go the right way. This missed our marks. A remanent value counts only the part of a film that is polar and switches."], "members": [{"member": "n = 0 (Hf16Zr16O64)", "r²SCAN+rVV10": 53.8, "r²SCAN": 52.0, "PBEsol": 54.5, "LDA": 56.7}, {"member": "n = 1 (Zr15Hf14La2WO64)", "r²SCAN+rVV10": 51.0, "r²SCAN": 48.1, "PBEsol": 51.3, "LDA": 53.7}, {"member": "n = 2 (Hf13Zr13La4W2O64)", "note": "Its own record lists a doubt. In r²SCAN, the reversed state of the route by the tetragonal structure relaxed to a structure nearer to the Pbcn phase.", "r²SCAN+rVV10": 40.1, "PBEsol": 40.5, "LDA": 47.7}], "agreement": {"margin": 0.3, "all methods": {"on_each_member's_sign": {"agree": 3, "disagree": 0}, "on_each_pair's_order": {"agree": 3, "disagree": 0}}, "PBEsol against r²SCAN+rVV10": {"on_each_member's_sign": {"agree": 3, "disagree": 0}, "on_each_pair's_order": {"agree": 3, "disagree": 0}, "mean_difference": 0.467, "mean_absolute_difference_as_percent_of_the_mean_size": 1.0, "mean_absolute_difference_in_changes_between_members_as_percent_of_their_mean_size": 2.9}, "LDA against r²SCAN+rVV10": {"on_each_member's_sign": {"agree": 3, "disagree": 0}, "on_each_pair's_order": {"agree": 3, "disagree": 0}, "mean_difference": 4.4, "mean_absolute_difference_as_percent_of_the_mean_size": 9.1, "mean_absolute_difference_in_changes_between_members_as_percent_of_their_mean_size": 35.8}, "r²SCAN against r²SCAN+rVV10": {"on_each_member's_sign": {"agree": 2, "disagree": 0}, "on_each_pair's_order": {"agree": 1, "disagree": 0}, "mean_difference": -2.35, "mean_absolute_difference_as_percent_of_the_mean_size": 4.5, "mean_absolute_difference_in_changes_between_members_as_percent_of_their_mean_size": 39.3}}}, {"quantity": "the polarisation that reverses across the cation planes, in μC/cm²", "methods_and_checks": ["DFT, from structures that the learned potential PET-MAD proposed. Each semilocal functional has its own relaxations, and any other method is a single point on those of r²SCAN+rVV10. The nearest checks against measurements follow, for r²SCAN+rVV10. The polarisation by the tetragonal route, against spontaneous ones inferred from Y-doped HfO2 films: 12% off on 3 values (mark 20%). This met our marks. That polarisation, against √3 times the remanent one of (111) HfO2 films with Ce, Y or Zr: 2.1 times as large on 5 values (mark 20%); the changes are 46% off; 2 of 2 go the right way. This missed our marks. A remanent value counts only the part of a film that is polar and switches."], "members": [{"member": "n = 0 (Hf16Zr16O64)", "r²SCAN+rVV10": 67.3, "r²SCAN": 68.5, "PBEsol": 67.0, "LDA": 66.7}, {"member": "n = 1 (Zr15Hf14La2WO64)", "r²SCAN+rVV10": 67.6, "r²SCAN": 69.5, "LDA": 67.4}, {"member": "n = 2 (Hf13Zr13La4W2O64)", "r²SCAN+rVV10": 74.3, "r²SCAN": 77.0, "PBEsol": 74.4, "LDA": 74.6}]}]}